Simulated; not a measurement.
{"formula": "C4H7LiO2", "space_group": "P2_1/c", "property": "one free layer's structure and bands, and the energy to peel it off the crystal", "method": {"name": "r²SCAN+rVV10, with HSE06 for the gap that is marked so", "program": "dft", "known_error": "In our tests its exfoliation energies lay within the wide scatter of measurements for three crystals and 35% under the one measurement for a fourth, the gaps of 11 monolayers were on average a fifth narrower than tunnelling spectra give on a substrate (which itself narrows them), and the ionisation energies of three dichalcogenides were within 0.15 eV of the usual values on a substrate, so that with the narrow gaps their affinities came out 0.4 to 0.6 eV too large, while wide-gap BN's ionisation energy was 1.5 eV too small. Those tests were all without HSE06."}, "notes": ["The layer's values leave out spin–orbit coupling.", "The shortest contact between the crystal's layers is H–H.", "The layer was relaxed with about 14 Å of vacuum between its images, keeping its symmetry, and wasn't tested for distortions or unstable vibrations. Its cell is converged to about 0.3% by its stress, with any steps made between relaxations in fixed cells.", "The space group and the ground state are the bulk crystal's, as are the sizes of the errors in the later notes, though their warnings about the method hold for the layer too.", "The remaining notes are on the crystal's structure and ground state.", "The gap in r²SCAN+rVV10 is typically 20 to 30% too narrow, by our tests."], "caution": "Some of these results are doubtful; see the notes after them.", "structure": {"free_layer": {"layer_group_in_its_standard_setting": "p2_1/b11", "cell": {"a": 4.904, "b": 8.453, "gamma": 90.0}, "columns": ["element", "x", "y", "height_Å"], "atoms": [["Li", 0.0996, 0.6447, -0.04], ["Li", 0.4004, 0.1447, -0.04], ["Li", 0.5996, 0.8553, 0.04], ["Li", 0.9004, 0.3553, 0.04], ["H", 0.6338, 0.2797, -5.451], ["H", 0.8662, 0.7797, -5.451], ["H", 0.1419, 0.9109, -5.206], ["H", 0.3581, 0.4109, -5.206], ["H", 0.1299, 0.731, -4.321], ["H", 0.3701, 0.231, -4.321], ["H", 0.727, 0.0061, -3.976], ["H", 0.773, 0.5061, -3.976], ["H", 0.7067, 0.8274, -3.105], ["H", 0.7933, 0.3274, -3.105], ["H", 0.2032, 0.048, -2.962], ["H", 0.2968, 0.548, -2.962], ["H", 0.1542, 0.8774, -2.025], ["H", 0.3458, 0.3774, -2.025], ["H", 0.6542, 0.6226, 2.025], ["H", 0.8458, 0.1226, 2.025], ["H", 0.7032, 0.452, 2.962], ["H", 0.7968, 0.952, 2.962], ["H", 0.2067, 0.6726, 3.105], ["H", 0.2933, 0.1726, 3.105], ["H", 0.227, 0.4939, 3.976], ["H", 0.273, 0.9939, 3.976], ["H", 0.6299, 0.769, 4.321], ["H", 0.8701, 0.269, 4.321], ["H", 0.6419, 0.5891, 5.206], ["H", 0.8581, 0.0891, 5.206], ["H", 0.1338, 0.2203, 5.451], ["H", 0.3662, 0.7203, 5.451], ["C", 0.0049, 0.8281, -4.702], ["C", 0.4951, 0.3281, -4.702], ["C", 0.6494, 0.4094, -3.573], ["C", 0.8506, 0.9094, -3.573], ["C", 0.044, 0.9746, -2.516], ["C", 0.456, 0.4746, -2.516], ["C", 0.5928, 0.5691, -1.423], ["C", 0.9072, 0.0691, -1.423], ["C", 0.0928, 0.931, 1.423], ["C", 0.4072, 0.4309, 1.423], ["C", 0.544, 0.5254, 2.516], ["C", 0.956, 0.0254, 2.516], ["C", 0.1494, 0.0906, 3.573], ["C", 0.3506, 0.5906, 3.573], ["C", 0.5049, 0.6719, 4.702], ["C", 0.9951, 0.1719, 4.702], ["O", 0.6616, 0.04, -1.143], ["O", 0.8384, 0.54, -1.143], ["O", 0.0467, 0.1732, -0.82], ["O", 0.4533, 0.6732, -0.82], ["O", 0.5467, 0.3268, 0.82], ["O", 0.9533, 0.8268, 0.82], ["O", 0.1616, 0.46, 1.143], ["O", 0.3384, 0.9599, 1.143]], "relaxed_in": "r²SCAN+rVV10"}, "bulk_crystal": {"cell": {"a": 11.59, "b": 4.889, "c": 8.595, "beta": 86.86}, "sites": [["Li", "4e", 0.0013, 0.0983, 0.3558], ["H", "4e", 0.1633, 0.139, 0.1189], ["H", "4e", 0.2428, 0.2296, 0.9494], ["H", "4e", 0.272, 0.7981, 0.6371], ["H", "4e", 0.3505, 0.7248, 0.462], ["H", "4e", 0.3537, 0.1227, 0.2592], ["H", "4e", 0.4304, 0.2018, 0.0822], ["H", "4e", 0.4668, 0.5932, 0.6874], ["C", "4e", 0.1207, 0.5891, 0.422], ["C", "4e", 0.2097, 0.0528, 0.0153], ["C", "4e", 0.3075, 0.6301, 0.5653], ["C", "4e", 0.3947, 0.0333, 0.1534], ["O", "4e", 0.0713, 0.048, 0.8195], ["O", "4e", 0.0971, 0.6638, 0.9514]], "relaxed_in": "r²SCAN+rVV10", "starting_structure": "one from the Crystallography Open Database, whose cell is measured, but whose atoms' places may be assumed or poorly refined"}}, "values": {"exfoliation_energy_meV_per_Å2": 8.7, "exfoliation_energy_meV_per_atom": 7, "layer_band_gap_eV": 5.69, "layer_gap_is_direct": true, "layer_valence_top_at": "Γ", "layer_conduction_bottom_at": "Γ", "layer_band_gap_hse06_eV": 6.65, "layer_ionisation_energy_eV": 6.41, "layer_electron_affinity_eV": 0.72, "layer_magnetic_order": "none", "layer_thickness_between_outermost_nuclei_Å": 10.9, "layer_strain_when_freed_percent": {"least": -1.7, "greatest": 0.3}, "layer_spacing_in_the_crystal_Å": 11.57, "shortest_contact_between_layers_Å": 2.55}, "ground_state": {"method": "r²SCAN+rVV10", "program": "dft", "energy_above_hull_meV_per_atom": 56, "magnetic_order": "none"}, "notes_on_the_results": {"notes": ["Where the edges lie is less sure than the gap, since other valleys may come close.", "In HSE06, by the DFT code, at the same positions and without spin–orbit coupling, the layer's gap is 6.65 eV, direct or nearly so. The crystal's gap in HSE06 is 7.00 eV.", "The lowest empty level lies so near the vacuum's that it may be a diffuse state, which spreads out from the layer's faces. Its depth, and so the gap and the affinity, can depend much on the functional."]}, "run_times": {"this_property": ["r²SCAN+rVV10 single point, 11 runs (56 atoms): from 6 s to 12 s (both of those: 45 k-points) on 16 vCPUs (AMD EPYC), summing to 93 s.", "r²SCAN+rVV10 relaxation in a fixed cell, 7 runs (56 atoms): from 16 s (15 k-points, cell with vacuum, 9 steps) to 22 s (45 k-points, 8 steps) on 16 vCPUs (AMD EPYC), summing to 2.2 min.", "r²SCAN+rVV10 single point with band energies, 2 runs (56 atoms, 15 k-points, cell with vacuum): 13 s (bands at 10 k-points) and 26 s (bands at 41 k-points) on 16 vCPUs (AMD EPYC).", "HSE06 single point with band energies (56 atoms, 6 k-points, bands at 2 k-points, cell with vacuum): 29 s on 32 vCPUs (AMD EPYC).", "HSE06 single point with band energies (56 atoms, 18 k-points, bands at 2 k-points): 24 s on 16 vCPUs (AMD EPYC).", "Together these used 92 vCPU-minutes."]}}